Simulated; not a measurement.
{"formula": "V4O7F5", "space_group": "P1", "property": "refractive index and optical absorption", "method": {"name": "r²SCAN+U by independent particles, moved to HSE06's gap, without excitons, local fields, phonons or spin–orbit coupling", "program": "dft", "known_error": "We have no test on magnets, and in our tests on 54 other crystals with direct gaps over 1.2 eV, it missed the refractive index measured below the gap by 3% on average."}, "notes": ["HSE06 can hold up moments and open a false gap in a compound that is really a metal, as many with one d electron or a mixed valence are.", "The onsets share the error of HSE06's gap. In our tests on seven magnetic oxides of Ti or V, HSE06's gap was 0.9 to 2.2 eV wider than the measured one.", "The remaining notes are on the crystal's structure and ground state.", "r²SCAN+U can choose the wrong magnetic order, or give one to a crystal that really has none.", "A U can give moments to a compound with one d electron that really has none, as it does the metal SrVO₃, and VO₂, whose ions really pair."], "caution": "Some of these results are doubtful; see the notes after them.", "structure": {"cell": {"a": 5.078, "b": 5.23, "c": 8.812, "alpha": 105.98, "beta": 90.01, "gamma": 118.62}, "sites": [["V", "1a", 0, 0, 0], ["V", "1a", 0.2097, 0.4988, 0.7867], ["V", "1a", 0.4952, -0.0051, 0.5065], ["V", "1a", 0.7622, 0.5656, 0.2662], ["O", "1a", 0.1875, 0.8014, 0.3729], ["O", "1a", 0.198, 0.8123, 0.9438], ["O", "1a", 0.2257, 0.3126, 0.9126], ["O", "1a", 0.6768, 0.8032, 0.4516], ["O", "1a", 0.7022, 0.8022, 0.866], ["O", "1a", 0.8124, 0.7839, 0.1544], ["O", "1a", 0.8583, 0.3066, 0.7039], ["F", "1a", 0.3155, 0.8264, 0.6638], ["F", "1a", 0.3424, 0.2872, 0.204], ["F", "1a", 0.3559, 0.3251, 0.6185], ["F", "1a", 0.7217, 0.3029, 0.4158], ["F", "1a", 0.845, 0.2766, 0.1199]], "relaxed_in": "r²SCAN+U (U = 1 eV on V)", "starting_structure": "a calculated one from the Alexandria database"}, "values": {"refractive_index_at_long_wavelengths": 2.12, "electronic_permittivity": 4.47, "refractive_index_at_589_nm": 2.23, "refractive_index_at_589_nm_by_polarisation": {"at 30° from c": 2.09, "at 44° from b": 2.19, "at 25° from a": 2.4}, "birefringence_at_long_wavelengths": 0.264, "birefringence_at_589_nm": 0.31, "abbe_number": null, "onset_of_direct_absorption_at_1_per_μm_eV": 2.37, "onset_above_band_gap_eV": 0.05, "onset_of_direct_absorption_at_10_per_μm_eV": 3.66, "direct_absorption_at_589_nm_per_μm": 0, "efficiency_of_an_ideal_solar_cell_0.5_μm_thick_by_direct_absorption_percent": 10.4}, "ground_state": {"method": "r²SCAN+U", "program": "dft", "energy_above_hull_meV_per_atom": 7, "magnetic_order": "antiferromagnetic"}, "notes_on_the_results": {"notes": ["Every transition is moved up by 1.40 eV, which makes the least direct gap 2.33 eV, as in HSE06. That is also its band gap, to within 0.02 eV.", "The transition across r²SCAN+U's least direct gap is forbidden or nearly so: its Kane energy 2|p|²/m is under 0.01 eV. No transition at that point up to 3.0 eV higher has a mean Kane energy of 1 eV.", "Some polarisation reaches 1 per μm at 2.33 eV, and at 3.80 eV all of them do, a spread of 1.47 eV. The first polarisation lies at 36° from b and the last at 27° from c, 85° apart. In between, the strongest absorption falls back to 1.5 per μm, at 2.76 eV.", "Up to 9 eV, the mean ε₂, smoothed by 0.1 eV, has peaks of 2.4 at 3.9 eV and 6.9 at 5.5 eV.", "The mean index rises by 0.0707 from 656 to 486 nm, for an Abbe number of 17.4, which doesn't count, since the crystal absorbs at or near those wavelengths.", "Sunlight (AM1.5G) offers 8.8 mA/cm² above the band gap of 2.31 eV, of which a film 500 nm thick on a mirror, with no reflection at its front, absorbs 5.6. With only the radiative loss of a perfect absorber with that gap, a film's efficiency would be 10.4%. That is as uncertain as the absorption near the edge.", "The shift exceeds the gap that it corrects, so the strength of the absorption near the edge is uncertain. Where that absorption is strong, the index is uncertain too, even at long wavelengths. In a magnet one shift for all transitions is crude, and those within an ion's own shell, which colour many such crystals, are missing."]}, "run_times": {"this_property": ["HSE06 single point with band energies (32 atoms, 16 k-points, bands at 7 k-points, spin-polarised): 98 s on 16 vCPUs (AMD EPYC).", "r²SCAN+U single point with independent-particle optics (32 atoms, 112 k-points, 257 bands, k·p interpolation between the k-points, spin-polarised): 2.6 min on 16 vCPUs (AMD EPYC).", "r²SCAN+U single point with independent-particle optics (32 atoms, 112 k-points, 1 k-point for the optics, 80 empty bands, spin-polarised): 2.2 min on 16 vCPUs (AMD EPYC).", "Together these used 1.7 vCPU-hours."]}}